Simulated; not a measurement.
{"material": "amorphous Ta₄₁Hf₂₇Zr₂₇Al₅ oxide", "nominal_atomic_percent": {"Al": 1.57, "Hf": 8.49, "O": 68.55, "Ta": 12.89, "Zr": 8.49}, "how_its_cells_were_made": "The learned potential PET-MAD-S 1.6 cooled 6 melts of about 101 atoms (starting temperature 4200 to 4500 K) at 92 to 99 K/ps, with its pressure corrected to DFT's, to 45% of their starting temperature, and then to 300 K in a few ps. VASP, in r²SCAN+rVV10 without spin, then relaxed each glass's atoms and volume at 0 K. Springs kept the hot anions from pairing. So fast a quench leaves more disorder than a real glass has, and the composition may really crystallise or unmix.", "cell": "Number 2 of 6. One cell's values scatter about the glass's.", "atoms_in_the_cell": {"Al": 2, "Hf": 8, "O": 70, "Ta": 14, "Zr": 8}, "structure": {"method": "A learned potential's quench, last relaxed in r²SCAN+rVV10 by our DFT code.", "cubic_cell_side_angstrom": 10.917, "positions_angstrom": {"Al": [[3.87, 6.32, 0.97], [10.53, 0.1, 1.31]], "Hf": [[4.99, 10.36, 10.4], [1.03, 2.63, 2.48], [9.11, 8.9, 3.77], [3.19, 0.82, 7.39], [2.97, 10.81, 2.22], [6.37, 7.44, 5.54], [4.29, 2.05, 4.5], [3.29, 4.19, 7.63]], "O": [[9.34, 6.19, 8.99], [4.99, 2.91, 7.56], [4.6, 5.69, 8.16], [8.18, 3.39, 0.59], [0.81, 8.4, 9.12], [9.21, 0.44, 8.58], [3.46, 7.11, 10.38], [2.77, 2.36, 8.67], [6.63, 10.22, 0.79], [4.51, 9.53, 1.63], [10.39, 9.67, 2.42], [7.41, 5.6, 2.66], [1.23, 0.75, 1.61], [4.56, 0.56, 5.89], [0.05, 4.25, 1.97], [9.77, 1.95, 6.13], [2.81, 6.59, 2.35], [4.02, 0.9, 0.62], [10.49, 9.97, 10.72], [7.23, 0.66, 2.8], [9.08, 5.89, 0.59], [6.1, 2.7, 4.83], [2.15, 4.7, 9.16], [2.84, 5.29, 5.93], [5.28, 8.38, 7.07], [1.02, 3.47, 4.38], [7.67, 3.55, 8.77], [1.47, 6.61, 4.3], [6.83, 6.0, 10.11], [8.93, 0.73, 0.66], [2.98, 9.94, 9.81], [7.01, 1.08, 7.01], [10.86, 6.93, 6.92], [5.86, 2.95, 2.11], [5.33, 2.74, 10.22], [6.69, 0.59, 9.66], [7.19, 6.83, 7.46], [8.36, 7.73, 5.31], [3.12, 2.21, 2.77], [2.05, 9.21, 1.3], [6.08, 9.53, 4.84], [9.94, 7.18, 2.83], [1.11, 0.83, 7.14], [0.05, 8.65, 4.69], [8.4, 8.43, 0.36], [8.23, 3.4, 3.4], [6.49, 5.46, 5.17], [2.52, 9.82, 6.61], [4.65, 0.35, 3.4], [8.8, 10.6, 4.85], [4.57, 7.27, 4.54], [9.87, 5.16, 4.81], [4.06, 4.63, 0.77], [5.35, 6.98, 1.45], [2.19, 9.57, 3.79], [4.39, 4.42, 3.75], [2.09, 3.02, 0.6], [0.74, 7.32, 0.64], [10.41, 3.81, 9.87], [10.05, 1.73, 2.51], [7.27, 8.52, 2.83], [9.19, 8.84, 8.94], [0.88, 3.83, 7.05], [2.89, 2.43, 6.0], [1.07, 0.86, 4.54], [7.63, 9.6, 7.07], [10.39, 9.91, 6.79], [4.81, 10.89, 8.29], [0.67, 1.29, 9.69], [5.78, 8.58, 9.72]], "Ta": [[6.43, 4.23, 3.79], [1.13, 10.06, 5.41], [8.24, 2.07, 1.99], [6.33, 2.25, 8.64], [5.83, 6.92, 8.79], [5.83, 10.18, 6.67], [0.69, 2.34, 5.89], [6.05, 10.07, 2.68], [4.36, 2.84, 0.96], [8.8, 0.34, 6.6], [3.35, 6.0, 4.16], [8.75, 4.62, 10.03], [2.12, 8.4, 10.48], [1.32, 3.09, 9.82]], "Zr": [[0.13, 10.49, 8.79], [9.13, 7.73, 7.28], [7.21, 6.99, 1.2], [10.02, 7.57, 10.43], [9.51, 5.2, 2.87], [1.0, 8.03, 2.73], [8.24, 10.27, 10.28], [0.58, 5.52, 5.79]]}}, "density": {"method": "The volume that VASP's r²SCAN+rVV10 gave after the learned potential's quench.", "known_error": "It was 4% from the measured density (root mean square) in 45 oxide glasses and dense films.", "g_per_cm3": 7.49}, "thermal_conductivity": {"method": "Calculated by the harmonic theory of Allen and Feldman, in r²SCAN+rVV10 without spin, by our plane-wave PAW DFT code. That relaxed the cell's atoms again at its volume, to 0.003 eV/Å, and found its force constants by perturbation theory, at 500 eV and Γ. They were interpolated to 4×4×4 wavevectors, with the long-ranged forces of the Born charges. A mode's diffusivity sums its couplings to the others by the heat flux, and we gave that sum's delta function a Gaussian's standard deviation of 1.1 meV, which is four spacings of the lower half of the modes. The modes have Bose–Einstein statistics, and the structure is frozen at every temperature. Anharmonicity, the long free paths of sound waves, any electrons' heat and a film's interfaces are left out.", "known_error": "It usually reads low, and it failed its check on films. For about 55 bulk oxide glasses at room temperature, it gave a median 0.8 of the measured value, and 0.65 to 1.1 for eight in ten. About a quarter of those were measured as diffusivities, which we multiplied by our own heat capacities. For 19 oxide and nitride films the median was 0.8 too, but that range was 0.5 to 1.6, and it predicted the changes between one laboratory's films no better than assuming none. In–Zn and In–Ga–Zn oxides read 0.45 to 0.75, and no oxide of Hf or Zr could be checked. Other temperatures are nearly unchecked, and the cold values can be much lower still, as Si₃N₄'s was at 100 K.", "at_300_k_w_per_m_k": 0.753, "along_x_y_and_z_at_300_k_w_per_m_k": [0.807, 0.743, 0.709], "by_temperature_w_per_m_k": {"100 K": 0.372, "150 K": 0.513, "200 K": 0.618, "250 K": 0.696, "300 K": 0.753, "400 K": 0.828, "500 K": 0.871, "600 K": 0.897}}, "dielectric_response": {"method": "Perturbation theory in r²SCAN+rVV10 by our DFT code, on a shifted 2×2×2 mesh, with the ions' part from the harmonic modes at Γ. One soft mode can dominate that part in a cell.", "known_error": "These weren't themselves checked against measurements. In 356 oxide cells both constants were a median 2% above those of a method in VASP, whose static constant erred by about 25% against measured oxides. That one was 1.6 to 1.8 times too high for five of nine films with much La or Zr, and only 0.4 to 0.6 of the four highest measured constants, those of Nb₂O₅, SrTa₂O₆, LaLuO₃ and a bismuth borate.", "electronic_dielectric_constant": 4.38, "static_dielectric_constant": 19.6, "mean_born_charges_e": {"Al": 3.21, "Hf": 5.19, "O": -2.45, "Ta": 5.94, "Zr": 5.08}}, "run_times": ["r²SCAN+rVV10 relaxation, perturbation theory with a field and Allen–Feldman sums in our DFT code (102 atoms): 709 s on 16 vCPUs (AMD EPYC)."]}